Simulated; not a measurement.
{"formula": "Y4Sb3Te", "space_group": "Pm-3m", "property": "electric field gradients and quadrupole couplings", "method": {"name": "r²SCAN+rVV10", "program": "dft", "known_error": "In our tests on 74 crystals, 83 quadrupole couplings of various elements lay typically 10% from the measured ones, and within 25% four times in five, though small ones can be far off."}, "notes": ["The gradients are for atoms at rest. Vzz is the tensor's principal value of largest size. A coupling is the size of eQVzz/h, for the isotope's tabulated quadrupole moment Q (Stone, IAEA, INDC(NDS)-0833, 2021). A site's number counts its element's sites in the structure's order.", "Spin–orbit coupling is left out, which can move the gradients at and beside Sb and Te. In our tests it moved some heavy elements' by next to nothing, and Bi's in Bi₂Se₃ by over half."], "caution": "Some of these results are doubtful; see the notes after them.", "values": {"sites": {"Y1": {"Vzz_1e21_V_per_m2": 0.0}, "Y2": {"Vzz_1e21_V_per_m2": 4.36, "asymmetry": 0.0}, "Sb": {"Vzz_1e21_V_per_m2": -1.94, "asymmetry": 0.0, "Vzz_axis": "along ⟨100⟩ (towards a neighbouring Y)", "isotope": "121Sb", "quadrupole_coupling_size_MHz": 25.5, "highest_NQR_line_MHz": 7.64}, "Te": {"Vzz_1e21_V_per_m2": 0.0}}}, "structure": {"cell": {"a": 6.169}, "sites": [["Y", "1a", 0, 0, 0], ["Y", "3c", 0, 0.5, 0.5], ["Sb", "3d", 0.5, 0, 0], ["Te", "1b", 0.5, 0.5, 0.5]], "relaxed_in": "r²SCAN+rVV10", "starting_structure": "a calculated one from the Alexandria database"}, "ground_state": {"method": "r²SCAN+rVV10", "program": "dft", "energy_above_hull_meV_per_atom": 6, "magnetic_order": "none"}, "notes_on_the_results": {"notes": ["Among the atoms of Sb, Vzz lies along 3 different directions.", "By Löwdin's projections, Sb's p orbital along the axis of Vzz holds 1.35 electrons, and the two across it 1.34 each on average. These counts move charge from anions to cations, so they compare only between sites with like neighbours, and to about 0.03 electron. In our tests an imbalance of under 0.2 electron followed the gradient poorly.", "At Y2, a coarser mesh of k-points may change the gradient by up to a quarter, or by 0.04 × 10²¹ V/m² where it is small."]}, "run_times": {"this_property": ["r²SCAN+rVV10 single point with electric field gradients (8 atoms, 13×13×13 k-mesh): 13 s on 16 vCPUs (Intel Xeon).", "r²SCAN+rVV10 single point with electric field gradients (8 atoms, 864 k-points): 28 s on 4 vCPUs (Intel Xeon).", "r²SCAN+rVV10 single point (8 atoms, 500 k-points): 27 s on 4 vCPUs (Intel Xeon).", "Together these used 7.1 vCPU-minutes."]}}